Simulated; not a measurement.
{"formula": "TiP", "space_group": "P6_3/mmc", "property": "orbital make-up of the electronic states", "method": {"name": "r²SCAN, with Löwdin's projections of the states", "program": "our DFT code", "known_error": "In our tests on 61 crystals, our DFT code and VASP agreed within 0.05 eV on a centre and 1 point on a share nine times in ten, but another choice of orbitals often changes a share by 10 to 60% of itself, and typically moves a centre by 0.1 eV, or by 0.3 for an early metal's d and 0.7 for a metal's p."}, "notes": ["Our DFT code projects the states on free atoms' orbitals, made orthogonal by Löwdin's method, and our own script averages over energy, so counts and shares are approximate.", "A shell's centre is the mean energy of the middle 80% of its filled states, over all its element's atoms, and its marks are the means around their 10% and 90% points. Its count includes its share of the bonds, so a formally empty shell has one too.", "Energies are from the Fermi level, and states are counted down to −17 eV. A shell may have gaps between its marks, so its centre is a mean and needn't be a level. Weight in a distant band can pull a mark far out, and the centre too.", "Densities of states are of both spins, and are converged to about 5%, except beside narrow peaks and in dips. Those at the Fermi level are averaged over about 0.1 eV, so beside a steep edge they take in its tail.", "The rest of the states lies in shells that aren't named, such as most elements' outer s, or in no orbital, as between the atoms. Most metals' empty p shells aren't projected on, so their neighbours' counts and shares take in part of that weight.", "The remaining notes are on the crystal's structure and ground state.", "A crystal with this formula and space group has been made, but this one began from another, predicted structure, and needn't have the same arrangement of atoms."], "structure": {"cell": {"a": 3.509, "c": 5.942}, "sites": [["Ti", "2a", 0, 0, 0], ["P", "2c", "1/3", "2/3", 0.25]], "relaxed_in": "r²SCAN", "starting_structure": "a calculated one from the Alexandria database"}, "values": {"filled_shells": {"Ti 3d": {"electrons_per_atom": 2.9, "centre_eV": -2.62, "lower_mark_eV": -6.8, "upper_mark_eV": -0.3}, "P 3p": {"electrons_per_atom": 3.9, "centre_eV": -3.71, "lower_mark_eV": -5.5, "upper_mark_eV": -2.2}}, "states_at_the_fermi_level_per_eV_per_atom": 0.74, "mean_states_per_eV_per_atom_in_ranges_from_the_fermi_level": {"−1.5 to 0 eV": 0.36, "−0.3 to 0 eV": 0.61, "0 to 0.3 eV": 0.78, "0 to 1.5 eV": 0.87}, "shares_at_the_fermi_level_percent": {"Ti 3d": 89, "P 3p": 4, "the rest": 7}, "states_at_the_fermi_level_per_eV_per_atom_of_its_element": {"Ti 3d": 1.33, "P 3p": 0.056}}, "ground_state": {"method": "r²SCAN", "program": "our DFT code", "energy_above_hull_meV_per_atom": 47, "magnetic_order": "none"}, "notes_on_the_results": {"notes": ["Within 1.5 eV of the Fermi level the density of states, per eV and atom and averaged over about 0.1 eV, is highest (1.19) at the upper end of that range. Within 1.5 eV of the Fermi level it is lowest (0.14) at the lower end of that range.", "The remaining notes are on the crystal's structure and ground state.", "The crystal lies 47 meV per atom above another structure of this formula, a measured one (COD 9008969) in space group P6_3/mmc too but with its atoms arranged differently."]}, "run_times": {"this_property": ["Our DFT code, r²SCAN single point with density of states (4 atoms, 864 k-points, 5,324-point k-mesh for the density of states): 11 s on 4 vCPUs (Intel Xeon)."]}}